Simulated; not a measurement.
{"formula": "ScZnSn", "space_group": "P6_3/mmc", "property": "electric field gradients and quadrupole couplings", "method": {"name": "r²SCAN", "program": "dft", "known_error": "In our tests on 74 crystals, 83 quadrupole couplings of various elements lay typically 10% from the measured ones, and within 25% four times in five, though small ones can be far off."}, "notes": ["The gradients are for atoms at rest. Vzz is the tensor's principal value of largest size. A coupling is the size of eQVzz/h, for the isotope's tabulated quadrupole moment Q (Stone, IAEA, INDC(NDS)-0833, 2021). A site's number counts its element's sites in the structure's order.", "Spin–orbit coupling is left out, which can move the gradients at and beside Sn. In our tests it moved some heavy elements' by next to nothing, and Bi's in Bi₂Se₃ by over half."], "caution": "Some of these results are doubtful; see the notes after them.", "structure": {"cell": {"a": 4.362, "c": 14.997}, "sites": [["Sc", "2a", 0, 0, 0], ["Sc", "2b", 0, 0, 0.25], ["Zn", "4f", "1/3", "2/3", 0.1631], ["Sn", "4f", "1/3", "2/3", 0.6102]], "relaxed_in": "r²SCAN", "starting_structure": "a calculated one from the Open Quantum Materials Database"}, "values": {"sites": {"Sc1": {"Vzz_1e21_V_per_m2": -0.22, "asymmetry": 0.0, "Vzz_axis": "along c", "isotope": "45Sc", "quadrupole_coupling_size_MHz": 1.18, "highest_NQR_line_MHz": 0.253}, "Sc2": {"Vzz_1e21_V_per_m2": 0.04}, "Zn": {"Vzz_1e21_V_per_m2": 0.98, "asymmetry": 0.0, "isotope": "67Zn", "quadrupole_coupling_size_MHz": 2.88, "highest_NQR_line_MHz": 0.864}, "Sn": {"Vzz_1e21_V_per_m2": -0.05, "asymmetry": 0.0}}}, "ground_state": {"method": "r²SCAN", "program": "dft", "energy_above_hull_meV_per_atom": 0, "magnetic_order": "none"}, "notes_on_the_results": {"notes": ["At Sc2, a coarser mesh of k-points changes the gradient by 18%.", "At Zn and Sn, a coarser mesh of k-points may change the gradient by up to a quarter, or by 0.04 × 10²¹ V/m² where it is small.", "At Sc2 the asymmetry comes out as 0.00, with Vzz along c, and 45Sc's coupling and highest NQR line as 0.197 and 0.042 MHz. Only Vzz is given as a value, and it shows only that the gradient is near zero, since in a metal so small a one may be mostly the k-mesh's noise."]}, "run_times": {"this_property": ["r²SCAN single point with electric field gradients (12 atoms, 1,125 k-points): 9 s on 16 vCPUs (AMD EPYC).", "r²SCAN single point with electric field gradients (12 atoms, 576 k-points): 25 s on 4 vCPUs (AMD EPYC).", "Together these used 4.1 vCPU-minutes."]}}